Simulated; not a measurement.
{"formula": "Bi2Se2S", "space_group": "R3m", "property": "spin–orbit splittings at the band edges", "method": {"name": "r²SCAN with spin–orbit coupling", "program": "dft", "known_error": "In our tests on 11 semiconductors with no atom heavier than tellurium, r²SCAN's split-off energies were typically 5% under the measured ones (in Carrier and Wei, arXiv:cond-mat/0403409), while its gaps are usually too narrow, and its spin splittings have had only one test against measurement (Sakano et al., arXiv:1205.3005)."}, "notes": ["The bands, and so the gap, were made self-consistent with spin–orbit coupling, with no atom moved.", "Coordinates of k are in the reciprocal axes of the conventional cell.", "The remaining notes are on the crystal's structure and ground state.", "The ground state's two gaps alone don't show whether spin–orbit coupling has inverted the bands.", "Without spin–orbit coupling, the gap in r²SCAN+rVV10 of a compound of Pb, Bi or Po can be far wider than the real one, as it is in PbTe and Bi₂Te₃.", "With spin–orbit coupling a gap in r²SCAN+rVV10 is usually too narrow, unless the bands are inverted, so it needn't be nearer the real one than the gap without."], "caution": "Some of these results are doubtful; see the notes after them.", "structure": {"cell": {"a": 4.104, "c": 28.899}, "sites": [["Bi", "3a", 0, 0, 0], ["Bi", "3a", 0, 0, 0.1981], ["Se", "3a", 0, 0, 0.3876], ["Se", "3a", 0, 0, 0.5985], ["S", "3a", 0, 0, 0.8168]], "relaxed_in": "r²SCAN+rVV10", "starting_structure": "a calculated one from the Open Quantum Materials Database"}, "values": {"r²SCAN_gap_without_the_coupling_eV": 0.9, "r²SCAN_gap_with_the_coupling_eV": 0.22, "valence_top_at": "near k = (0, 0.01, 0.01)", "conduction_bottom_at": "near k = (0, 0.01, 0.01)", "valence_spin_splitting_meV": 41, "valence_spin_splitting_coefficient_α_eV_Å": 0.97, "conduction_spin_splitting_meV": 52, "conduction_spin_splitting_coefficient_α_eV_Å": 1.4}, "ground_state": {"method": "r²SCAN+rVV10", "program": "dft", "energy_above_hull_meV_per_atom": 23, "magnetic_order": "none"}, "notes_on_the_results": {"notes": ["In so narrow a gap the coupling may have inverted the bands, which this calculation doesn't check.", "r²SCAN's gap with the coupling, 0.22 eV, is well under HSE06's with spin–orbit coupling, 0.38, which can make the spin splittings many times too large.", "Without the coupling, neither edge is a threefold level that lies clear of the other bands, so no split-off energy is given.", "Spins at the valence edge: the band's two branches lie 41 meV apart. The edge lies 0.025 Å⁻¹ from Γ, where time reversal makes them meet, and 13 meV higher than the band there. Near Γ they part by 2αk, with a linear coefficient α of 0.97 eV Å across [0 0 1] and next to nothing along it. The spins circle round the point at right angles to k, in Rashba's pattern. Their component along any one axis makes up at most 50% of their squared length, with each direction of k weighted by its splitting squared. By the same measure, Rashba's pattern makes up 100%.", "Spins at the conduction edge: the band's two branches lie 52 meV apart. The edge lies 0.020 Å⁻¹ from Γ, where time reversal makes them meet, and 13 meV lower than the band there. Near Γ they part by 2αk, with a linear coefficient α of 1.39 eV Å across [0 0 1] and next to nothing along it. The spins circle round the point at right angles to k, in Rashba's pattern. Their component along any one axis makes up at most 50% of their squared length, with each direction of k weighted by its splitting squared. By the same measure, Rashba's pattern makes up 100%.", "The remaining notes are on the crystal's structure and ground state.", "The crystal lies 23 meV per atom above another structure of this formula, one built by analogy with a form of Bi₂Te₂S, in space group R-3m."]}, "run_times": {"this_property": ["r²SCAN single point, 2 runs (5 atoms): 7 s (100 k-points) and 9 s (338 k-points) on 4 vCPUs (AMD EPYC).", "r²SCAN single point with band energies, 2 runs (5 atoms, 200 k-points): 10 s (bands at 7 k-points) and 19 s (bands at 104 k-points) on 4 vCPUs (AMD EPYC).", "r²SCAN+SOC single point with band energies (5 atoms, 121 k-points, with a search for the band edges over many further k-points): 14 s on 16 vCPUs (AMD EPYC).", "Together these used 6.7 vCPU-minutes."]}}